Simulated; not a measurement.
{"formula": "TmOsB4", "space_group": "Pbam", "property": "surface energy and work function", "of": {"face": "(0 1 0)", "termination": "2 B, with Tm at 0.44 Å beneath it as cut"}, "method": {"name": "r²SCAN on a slab", "program": "our DFT code", "known_error": "In our r²SCAN tests, work functions were 0.2 eV too low on average and up to 0.7 (37 faces of 16 crystals), and five elements' mean surface energies within 21% of measurement; compounds' are untested."}, "notes": ["The surface stress is rough: in our test on one face of a metal, it went from 0.8 to 1.9 N/m with the mesh and the thickness.", "The cut breaks 38.2 Tm–B (2.68 to 2.75 Å), 9.6 B–B (1.77 Å) and 9.6 Tm–Os (2.93 Å) bonds per nm², for the two new faces together.", "The slab is bare and stoichiometric. A learned potential (PET-OMat) chose its cut and starting positions, from which r²SCAN relaxed it. A reconstruction may have been missed, and no other thickness was tried.", "The values leave out spin–orbit coupling.", "The remaining notes are on the crystal's structure and ground state.", "Tm is calculated as trivalent, with its 4f electrons held in the core, so their moment and levels are left out. Its PAW file is pslibrary's, regenerated with an added f projector that was set by agreement with VASP.", "The ground state's values with spin–orbit coupling are our DFT code's without it, plus the changes that VASP finds in r²SCAN, since our DFT code can't add it with our PAW files that hold 4f electrons in the core."], "structure": {"cell": {"a": 5.911, "b": 11.434, "c": 3.539}, "sites": [["Tm", "4g", 0.1286, 0.1501, 0], ["Os", "4g", 0.142, 0.4061, 0], ["B", "4h", 0.0242, 0.692, 0.5], ["B", "4h", 0.1129, 0.5472, 0.5], ["B", "4h", 0.1357, 0.9703, 0.5], ["B", "4h", 0.2091, 0.814, 0.5]], "relaxed_in": "r²SCAN", "starting_structure": "a calculated one from the Materials Project", "slab": {"atoms": 24, "thickness_A": 11.4, "surface_cell": {"a": 3.54, "b": 5.91, "gamma": 90.0}}}, "values": {"surface_energy_J_per_m2": 3.0, "work_function_eV": 4.47, "tensile_surface_stress_averaged_over_directions_N_per_m": 2.3, "outer_atoms_move_out_from_slab_middle_A": {"B": -0.09}}, "ground_state": {"method": "r²SCAN", "program": "our DFT code", "energy_above_hull_meV_per_atom": 0, "magnetic_order_without_4f_moments": "none"}, "run_times": {"this_property": ["The learned potential PET-OMat, first guess at the structure, which DFT may not use (24 atoms): 9 s on 4 vCPUs (AMD EPYC).", "The learned potential PET-OMat, screening and relaxations of candidate slabs, 4 runs: from 62 s (at most 112 atoms, 1 face) to 4.4 min (at most 112 atoms, 12 faces) on 16 vCPUs (AMD EPYC), summing to 10 min.", "Our DFT code, r²SCAN relaxation in a fixed cell, 4 runs (cell with vacuum): from 39 s (24 atoms, 77 k-points, 6 steps) to 3.8 min (120 atoms, 14 k-points, 7 steps) on 16 vCPUs (Intel Xeon), summing to 8.5 min.", "Our DFT code, r²SCAN single point, 7 runs: from 19 s (24 atoms, 960 k-points) to 83 s (120 atoms, 30 k-points, cell with vacuum) on 16 vCPUs, summing to 6.3 min.", "Together these used 6.7 vCPU-hours.", "These runs were for 4 cuts of its faces together."]}}